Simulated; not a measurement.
{"formula": "AlRhO2", "space_group": "P6_3/mmc", "property": "magnetic ordering temperature, exchange couplings and magnons", "method": {"name": "r²SCAN linear response, with a classical Monte Carlo", "program": "The DFT code and UppASD 6.0.2"}, "notes": ["These values belong to the calculated collinear order, which may well not be the real one, and another order would have others.", "The spins are turned slightly, with all the electrons free to relax, and the energy is mapped on E = −Σ J e·e over pairs of unit vectors, so a positive J favours parallel spins.", "The Curie–Weiss temperature is much rougher than an ordering temperature, and can have the wrong sign where couplings compete.", "A coupling's neighbours are the number of such pairs that an atom of its first site has, on average.", "The remaining notes are on the crystal's structure and ground state.", "Without a U, r²SCAN can turn an insulating oxide or halide with moments into a metal.", "r²SCAN can give a metal moments that are too large, or that the real one lacks, and can choose the wrong order."], "caution": "Some of these results are doubtful; see the notes after them.", "structure": {"cell": {"a": 2.775, "c": 12.056}, "sites": [["Al", "2a", 0, 0, 0], ["Rh", "2c", "1/3", "2/3", 0.25], ["O", "4f", "1/3", "2/3", 0.081]], "relaxed_in": "r²SCAN", "starting_structure": "a calculated one from the Alexandria database"}, "values": {"curie_temperature_K": 84, "mean_field_temperature_K": 140, "curie_weiss_temperature_K": 140, "model_keeps_the_order": true, "magnon_bandwidth_meV": 301, "spin_wave_stiffness_meV_Å2": 238, "exchange_stiffness_pJ_per_m": 0.87, "mean_spins_with_what_they_induce_μB": {"Rh": 0.37}, "chief_couplings": [{"pair": "Rh–Rh", "distance_Å": 2.78, "neighbours": 6, "J_meV": 5.9}, {"pair": "Rh–Rh", "distance_Å": 6.24, "neighbours": 6, "J_meV": 0.21}, {"pair": "Rh–Rh", "distance_Å": 6.83, "neighbours": 6, "J_meV": -0.18}, {"pair": "Rh–Rh", "distance_Å": 7.34, "neighbours": 12, "J_meV": -0.55}, {"pair": "Rh–Rh", "distance_Å": 8.33, "neighbours": 6, "J_meV": 1.14}, {"pair": "Rh–Rh", "distance_Å": 9.61, "neighbours": 6, "J_meV": -0.3}]}, "ground_state": {"method": "r²SCAN", "program": "dft", "energy_above_hull_meV_per_atom": 95, "magnetic_order": "ferromagnetic", "kind_of_order_is_decided_in_this_method": false}, "notes_on_the_results": {"notes": ["An oxide or a halide without a gap is often a false metal, whose couplings can be far from the real crystal's.", "In this calculation it is a metal.", "All of one atom's couplings add up to: Rh +36.1 meV. The model fades them out between 12 and 24 Å, and each sum is of the faded ones, though the chief couplings are given whole.", "In the model this order is stable against every small turn, so no spiral, canting or other order lies lower.", "In one direction its order has next to no stiffness, since its layers or chains are hardly coupled or since couplings cancel, and a lone layer or chain of such spins never quite orders. So the Monte Carlo's figure is only an estimate: the temperature at which the order spreads across the finite sample that was simulated, or across one of its layers. Whether and where the real crystal orders would depend on its anisotropy and on quantum fluctuations, which are left out. Couplings that oppose this order cancel 32% of those that favour it. The Monte Carlo's figure is sensitive to errors in that share.", "The magnons are from linear spin-wave theory without anisotropy. Their stiffness is the geometric mean of three principal values that run from 34 to 630 meV Å². The higher magnons would be broadened by the electrons' spin flips. The model holds these small moments at a fixed size, so its magnons may be far off.", "The response is on a k-mesh of 1,296 points, with a smearing of 0.1 eV.", "Moments this small change their size as they turn, which the model leaves out, so the temperatures may be wrong by a factor of two or more.", "A metal's distant couplings converge slowly. In our test on 142 metals of up to 16 atoms, by the force theorem, a k-mesh 1.5 times as fine, with the couplings faded out by 36 Å, changed the mean-field temperature by a median 1%. It changed those stiffnesses and magnon speeds that we would give as values by a median 3%, and one in ten by over 14%, and it reversed the order's stability against small turns in 9 of the metals.", "The remaining notes are on the crystal's structure and ground state.", "The magnetic order is undecided, since the lowest states are too close to rank with confidence."]}, "run_times": {"this_property": ["r²SCAN single point (8 atoms, 300 k-points, spin-polarised, light settings): 9 s on 4 vCPUs (Intel Xeon).", "r²SCAN single point with exchange couplings (8 atoms, 1,296 k-points, spin-polarised): 5.8 min on 4 vCPUs (Intel Xeon).", "UppASD, classical Heisenberg Monte Carlo temperature scan with the model's ground state and spin waves (2 spins and 1,394 couplings per cell, supercells of some thousands of spins): 12 min on 2 vCPUs (AMD EPYC).", "Together these used 47 vCPU-minutes."]}}